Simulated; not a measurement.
{"series": "A free film of a compound in the phase monoclinic (P2₁/c) with (-111) faces, 6 layers of cations thick, at its crystal's own lattice, bare, doped with 1 × (2 Al for the host's cation and 1 O vacancy) in the cell", "what_changes": "the compound", "about": "These values are gathered from the members' own records, and the series may have further members that aren't given here. A pair of members is compared in the methods that have both. The methods disagree on it if two put it in opposite orders, each by more than any stated margin, and it's otherwise too close to tell if one is within that margin. Signs are counted likewise. A percentage is null where the mean size is within the margin. Agreement between methods doesn't show that they're right.", "quantities": [{"quantity": "the segregation energy from the middle to the top layer, in eV for each atom of the first-named dopant", "methods_and_checks": ["Single points, in VASP unless another code is named, on r²SCAN+rVV10 structures that the learned potential PET-MAD searched, at 0 K with static nuclei. One-shot HSE06 is HSE06's energy and levels on r²SCAN+rVV10's orbitals, without self-consistency. Each member is in the lowest form that was found to keep its phase and its dopants' depth, and their sites in those needn't be alike. r²SCAN+rVV10's segregation energies, against 4 estimated from annealed surfaces (Y in ZrO2 and Al2O3, Ca in MgO and Mg in Al2O3): 143% off on average (our mark is 50%), and 3 are too large in size; 4 of 4 have the right sign. This missed our marks. Their trends across dopants, and the solution energies, are unchecked. A search with twice the effort, from another seed, found a lower form, by over 0.05 eV a cell, in 3 of 35 of the dopants' depths that keep their phase. The largest gain was 1.05 eV a cell, or 70% of their mean solution energy."], "members": [{"member": "HfO2", "note": "Its record lists doubts. With the dopants in the second layer, the O vacancy has ended at or partly at the top face, so the values there include its own segregation.", "r²SCAN+rVV10": -0.756, "r²SCAN": -0.695, "PBEsol": -0.608, "LDA": -0.643, "one-shot HSE06": -0.643}, {"member": "ZrO2", "note": "Its record lists doubts.", "r²SCAN+rVV10": -0.672, "r²SCAN": -0.614, "PBEsol": -0.568, "LDA": -0.596, "one-shot HSE06": -0.561}], "agreement": {"margin": 0.03, "all methods": {"on_each_member's_sign": {"agree": 2, "disagree": 0}, "on_each_pair's_order": {"agree": 1, "disagree": 0}}, "r²SCAN against r²SCAN+rVV10": {"on_each_member's_sign": {"agree": 2, "disagree": 0}, "on_each_pair's_order": {"agree": 1, "disagree": 0}, "mean_difference": 0.0595, "mean_absolute_difference_as_percent_of_the_mean_size": 8.3, "mean_absolute_difference_in_changes_between_members_as_percent_of_their_mean_size": 3.6}, "PBEsol against r²SCAN+rVV10": {"on_each_member's_sign": {"agree": 2, "disagree": 0}, "on_each_pair's_order": {"agree": 1, "disagree": 0}, "mean_difference": 0.126, "mean_absolute_difference_as_percent_of_the_mean_size": 17.6, "mean_absolute_difference_in_changes_between_members_as_percent_of_their_mean_size": 52.4}, "LDA against r²SCAN+rVV10": {"on_each_member's_sign": {"agree": 2, "disagree": 0}, "on_each_pair's_order": {"agree": 1, "disagree": 0}, "mean_difference": 0.0945, "mean_absolute_difference_as_percent_of_the_mean_size": 13.2, "mean_absolute_difference_in_changes_between_members_as_percent_of_their_mean_size": 44.0}, "one-shot HSE06 against r²SCAN+rVV10": {"on_each_member's_sign": {"agree": 2, "disagree": 0}, "on_each_pair's_order": {"agree": 1, "disagree": 0}, "mean_difference": 0.112, "mean_absolute_difference_as_percent_of_the_mean_size": 15.7, "mean_absolute_difference_in_changes_between_members_as_percent_of_their_mean_size": 2.4}}}, {"quantity": "the segregation energy from the middle to the second layer, in eV for each atom of the first-named dopant", "methods_and_checks": ["Single points, in VASP unless another code is named, on r²SCAN+rVV10 structures that the learned potential PET-MAD searched, at 0 K with static nuclei. One-shot HSE06 is HSE06's energy and levels on r²SCAN+rVV10's orbitals, without self-consistency. Each member is in the lowest form that was found to keep its phase and its dopants' depth, and their sites in those needn't be alike. r²SCAN+rVV10's segregation energies, against 4 estimated from annealed surfaces (Y in ZrO2 and Al2O3, Ca in MgO and Mg in Al2O3): 143% off on average (our mark is 50%), and 3 are too large in size; 4 of 4 have the right sign. This missed our marks. Their trends across dopants, and the solution energies, are unchecked. A search with twice the effort, from another seed, found a lower form, by over 0.05 eV a cell, in 3 of 35 of the dopants' depths that keep their phase. The largest gain was 1.05 eV a cell, or 70% of their mean solution energy."], "members": [{"member": "HfO2", "note": "Its record lists doubts. With the dopants in the second layer, the O vacancy has ended at or partly at the top face, so the values there include its own segregation.", "r²SCAN+rVV10": -0.429, "r²SCAN": -0.35, "PBEsol": -0.36, "LDA": -0.462, "one-shot HSE06": -0.304}, {"member": "ZrO2", "note": "Its record lists doubts.", "r²SCAN+rVV10": -0.467, "r²SCAN": -0.398, "PBEsol": -0.433, "LDA": -0.526, "one-shot HSE06": -0.357}], "agreement": {"margin": 0.03, "all methods": {"on_each_member's_sign": {"agree": 2, "disagree": 0}, "on_each_pair's_order": {"agree": 1, "disagree": 0}}, "r²SCAN against r²SCAN+rVV10": {"on_each_member's_sign": {"agree": 2, "disagree": 0}, "on_each_pair's_order": {"agree": 1, "disagree": 0}, "mean_difference": 0.074, "mean_absolute_difference_as_percent_of_the_mean_size": 16.5, "mean_absolute_difference_in_changes_between_members_as_percent_of_their_mean_size": 26.3}, "PBEsol against r²SCAN+rVV10": {"on_each_member's_sign": {"agree": 2, "disagree": 0}, "on_each_pair's_order": {"agree": 1, "disagree": 0}, "mean_difference": 0.0515, "mean_absolute_difference_as_percent_of_the_mean_size": 11.5, "mean_absolute_difference_in_changes_between_members_as_percent_of_their_mean_size": 92.1}, "LDA against r²SCAN+rVV10": {"on_each_member's_sign": {"agree": 2, "disagree": 0}, "on_each_pair's_order": {"agree": 1, "disagree": 0}, "mean_difference": -0.046, "mean_absolute_difference_as_percent_of_the_mean_size": 10.3, "mean_absolute_difference_in_changes_between_members_as_percent_of_their_mean_size": 68.4}, "one-shot HSE06 against r²SCAN+rVV10": {"on_each_member's_sign": {"agree": 2, "disagree": 0}, "on_each_pair's_order": {"agree": 1, "disagree": 0}, "mean_difference": 0.118, "mean_absolute_difference_as_percent_of_the_mean_size": 26.2, "mean_absolute_difference_in_changes_between_members_as_percent_of_their_mean_size": 39.5}}}, {"quantity": "the segregation energy from the second to the top layer, in eV for each atom of the first-named dopant", "methods_and_checks": ["Single points, in VASP unless another code is named, on r²SCAN+rVV10 structures that the learned potential PET-MAD searched, at 0 K with static nuclei. One-shot HSE06 is HSE06's energy and levels on r²SCAN+rVV10's orbitals, without self-consistency. Each member is in the lowest form that was found to keep its phase and its dopants' depth, and their sites in those needn't be alike. r²SCAN+rVV10's segregation energies, against 4 estimated from annealed surfaces (Y in ZrO2 and Al2O3, Ca in MgO and Mg in Al2O3): 143% off on average (our mark is 50%), and 3 are too large in size; 4 of 4 have the right sign. This missed our marks. Their trends across dopants, and the solution energies, are unchecked. A search with twice the effort, from another seed, found a lower form, by over 0.05 eV a cell, in 3 of 35 of the dopants' depths that keep their phase. The largest gain was 1.05 eV a cell, or 70% of their mean solution energy."], "members": [{"member": "HfO2", "note": "Its record lists doubts. With the dopants in the second layer, the O vacancy has ended at or partly at the top face, so the values there include its own segregation.", "r²SCAN+rVV10": -0.327, "r²SCAN": -0.345, "PBEsol": -0.248, "LDA": -0.181, "one-shot HSE06": -0.339}, {"member": "ZrO2", "note": "Its record lists doubts.", "r²SCAN+rVV10": -0.205, "r²SCAN": -0.216, "PBEsol": -0.135, "LDA": -0.071, "one-shot HSE06": -0.203}], "agreement": {"margin": 0.03, "all methods": {"on_each_member's_sign": {"agree": 2, "disagree": 0}, "on_each_pair's_order": {"agree": 1, "disagree": 0}}, "r²SCAN against r²SCAN+rVV10": {"on_each_member's_sign": {"agree": 2, "disagree": 0}, "on_each_pair's_order": {"agree": 1, "disagree": 0}, "mean_difference": -0.0145, "mean_absolute_difference_as_percent_of_the_mean_size": 5.5, "mean_absolute_difference_in_changes_between_members_as_percent_of_their_mean_size": 5.7}, "PBEsol against r²SCAN+rVV10": {"on_each_member's_sign": {"agree": 2, "disagree": 0}, "on_each_pair's_order": {"agree": 1, "disagree": 0}, "mean_difference": 0.0745, "mean_absolute_difference_as_percent_of_the_mean_size": 28.0, "mean_absolute_difference_in_changes_between_members_as_percent_of_their_mean_size": 7.4}, "LDA against r²SCAN+rVV10": {"on_each_member's_sign": {"agree": 2, "disagree": 0}, "on_each_pair's_order": {"agree": 1, "disagree": 0}, "mean_difference": 0.14, "mean_absolute_difference_as_percent_of_the_mean_size": 52.6, "mean_absolute_difference_in_changes_between_members_as_percent_of_their_mean_size": 9.8}, "one-shot HSE06 against r²SCAN+rVV10": {"on_each_member's_sign": {"agree": 2, "disagree": 0}, "on_each_pair's_order": {"agree": 1, "disagree": 0}, "mean_difference": -0.005, "mean_absolute_difference_as_percent_of_the_mean_size": 2.6, "mean_absolute_difference_in_changes_between_members_as_percent_of_their_mean_size": 11.5}}}, {"quantity": "the solution energy in the middle, against the dopants' and the host's own compounds, in eV for each atom of the first-named dopant", "methods_and_checks": ["Single points, in VASP unless another code is named, on r²SCAN+rVV10 structures that the learned potential PET-MAD searched, at 0 K with static nuclei. One-shot HSE06 is HSE06's energy and levels on r²SCAN+rVV10's orbitals, without self-consistency. Each member is in the lowest form that was found to keep its phase and its dopants' depth, and their sites in those needn't be alike. r²SCAN+rVV10's segregation energies, against 4 estimated from annealed surfaces (Y in ZrO2 and Al2O3, Ca in MgO and Mg in Al2O3): 143% off on average (our mark is 50%), and 3 are too large in size; 4 of 4 have the right sign. This missed our marks. Their trends across dopants, and the solution energies, are unchecked. A search with twice the effort, from another seed, found a lower form, by over 0.05 eV a cell, in 3 of 35 of the dopants' depths that keep their phase. The largest gain was 1.05 eV a cell, or 70% of their mean solution energy."], "members": [{"member": "HfO2", "note": "Its record lists doubts. With the dopants in the second layer, the O vacancy has ended at or partly at the top face, so the values there include its own segregation.", "r²SCAN+rVV10": 1.618, "r²SCAN": 1.524, "PBEsol": 1.47, "LDA": 1.601, "one-shot HSE06": 1.458}, {"member": "ZrO2", "note": "Its record lists doubts.", "r²SCAN+rVV10": 1.571, "r²SCAN": 1.484, "PBEsol": 1.445, "LDA": 1.585, "one-shot HSE06": 1.435}], "agreement": {"margin": 0.03, "all methods": {"on_each_member's_sign": {"agree": 2, "disagree": 0}, "on_each_pair's_order": {"agree": 0, "disagree": 0, "too_close_to_tell": 1}}, "r²SCAN against r²SCAN+rVV10": {"on_each_member's_sign": {"agree": 2, "disagree": 0}, "on_each_pair's_order": {"agree": 1, "disagree": 0}, "mean_difference": -0.0905, "mean_absolute_difference_as_percent_of_the_mean_size": 5.7, "mean_absolute_difference_in_changes_between_members_as_percent_of_their_mean_size": 14.9}, "PBEsol against r²SCAN+rVV10": {"on_each_member's_sign": {"agree": 2, "disagree": 0}, "on_each_pair's_order": {"agree": 0, "disagree": 0, "too_close_to_tell": 1}, "mean_difference": -0.137, "mean_absolute_difference_as_percent_of_the_mean_size": 8.6, "mean_absolute_difference_in_changes_between_members_as_percent_of_their_mean_size": 46.8}, "LDA against r²SCAN+rVV10": {"on_each_member's_sign": {"agree": 2, "disagree": 0}, "on_each_pair's_order": {"agree": 0, "disagree": 0, "too_close_to_tell": 1}, "mean_difference": -0.0015, "mean_absolute_difference_as_percent_of_the_mean_size": 1.0, "mean_absolute_difference_in_changes_between_members_as_percent_of_their_mean_size": 66.0}, "one-shot HSE06 against r²SCAN+rVV10": {"on_each_member's_sign": {"agree": 2, "disagree": 0}, "on_each_pair's_order": {"agree": 0, "disagree": 0, "too_close_to_tell": 1}, "mean_difference": -0.148, "mean_absolute_difference_as_percent_of_the_mean_size": 9.3, "mean_absolute_difference_in_changes_between_members_as_percent_of_their_mean_size": 51.1}}}, {"quantity": "the solution energy in the top layer, against the dopants' and the host's own compounds, in eV for each atom of the first-named dopant", "methods_and_checks": ["Single points, in VASP unless another code is named, on r²SCAN+rVV10 structures that the learned potential PET-MAD searched, at 0 K with static nuclei. One-shot HSE06 is HSE06's energy and levels on r²SCAN+rVV10's orbitals, without self-consistency. Each member is in the lowest form that was found to keep its phase and its dopants' depth, and their sites in those needn't be alike. r²SCAN+rVV10's segregation energies, against 4 estimated from annealed surfaces (Y in ZrO2 and Al2O3, Ca in MgO and Mg in Al2O3): 143% off on average (our mark is 50%), and 3 are too large in size; 4 of 4 have the right sign. This missed our marks. Their trends across dopants, and the solution energies, are unchecked. A search with twice the effort, from another seed, found a lower form, by over 0.05 eV a cell, in 3 of 35 of the dopants' depths that keep their phase. The largest gain was 1.05 eV a cell, or 70% of their mean solution energy."], "members": [{"member": "HfO2", "note": "Its record lists doubts. With the dopants in the second layer, the O vacancy has ended at or partly at the top face, so the values there include its own segregation.", "r²SCAN+rVV10": 0.862, "r²SCAN": 0.83, "PBEsol": 0.862, "LDA": 0.958, "one-shot HSE06": 0.815}, {"member": "ZrO2", "note": "Its record lists doubts.", "r²SCAN+rVV10": 0.898, "r²SCAN": 0.87, "PBEsol": 0.878, "LDA": 0.989, "one-shot HSE06": 0.874}], "agreement": {"margin": 0.03, "all methods": {"on_each_member's_sign": {"agree": 2, "disagree": 0}, "on_each_pair's_order": {"agree": 0, "disagree": 0, "too_close_to_tell": 1}}, "r²SCAN against r²SCAN+rVV10": {"on_each_member's_sign": {"agree": 2, "disagree": 0}, "on_each_pair's_order": {"agree": 1, "disagree": 0}, "mean_difference": -0.03, "mean_absolute_difference_as_percent_of_the_mean_size": 3.4, "mean_absolute_difference_in_changes_between_members_as_percent_of_their_mean_size": 11.1}, "PBEsol against r²SCAN+rVV10": {"on_each_member's_sign": {"agree": 2, "disagree": 0}, "on_each_pair's_order": {"agree": 0, "disagree": 0, "too_close_to_tell": 1}, "mean_difference": -0.01, "mean_absolute_difference_as_percent_of_the_mean_size": 1.1, "mean_absolute_difference_in_changes_between_members_as_percent_of_their_mean_size": 55.6}, "LDA against r²SCAN+rVV10": {"on_each_member's_sign": {"agree": 2, "disagree": 0}, "on_each_pair's_order": {"agree": 1, "disagree": 0}, "mean_difference": 0.0935, "mean_absolute_difference_as_percent_of_the_mean_size": 10.6, "mean_absolute_difference_in_changes_between_members_as_percent_of_their_mean_size": 13.9}, "one-shot HSE06 against r²SCAN+rVV10": {"on_each_member's_sign": {"agree": 2, "disagree": 0}, "on_each_pair's_order": {"agree": 1, "disagree": 0}, "mean_difference": -0.0355, "mean_absolute_difference_as_percent_of_the_mean_size": 4.0, "mean_absolute_difference_in_changes_between_members_as_percent_of_their_mean_size": 63.9}}}, {"quantity": "the change in the top's vacuum level over the bottom's, with the dopants in the top layer, in eV", "methods_and_checks": ["Single points, in VASP unless another code is named, on r²SCAN+rVV10 structures that the learned potential PET-MAD searched, at 0 K with static nuclei. One-shot HSE06 is HSE06's energy and levels on r²SCAN+rVV10's orbitals, without self-consistency. Each member is in the lowest form that was found to keep its phase and its dopants' depth, and their sites in those needn't be alike. It hasn't been checked against measurements. A search with twice the effort, from another seed, found a lower form, by over 0.05 eV a cell, in 3 of 35 of the dopants' depths that keep their phase. The largest gain was 1.05 eV a cell, or 70% of their mean solution energy. A doped film often has several nearly tied forms, and which is lowest can change the vacuum's step by 1 eV, or as much as its whole size."], "members": [{"member": "HfO2", "note": "Its record lists doubts. With the dopants in the second layer, the O vacancy has ended at or partly at the top face, so the values there include its own segregation.", "r²SCAN+rVV10": 0.17, "r²SCAN": 0.18, "PBEsol": 0.16, "LDA": 0.15}, {"member": "ZrO2", "note": "Its record lists doubts.", "r²SCAN+rVV10": 0.11, "r²SCAN": 0.11, "PBEsol": 0.1, "LDA": 0.09}], "agreement": {"margin": 0.05, "all methods": {"on_each_member's_sign": {"agree": 2, "disagree": 0}, "on_each_pair's_order": {"agree": 1, "disagree": 0}}, "r²SCAN against r²SCAN+rVV10": {"on_each_member's_sign": {"agree": 2, "disagree": 0}, "on_each_pair's_order": {"agree": 1, "disagree": 0}, "mean_difference": 0.005, "mean_absolute_difference_as_percent_of_the_mean_size": 3.6, "mean_absolute_difference_in_changes_between_members_as_percent_of_their_mean_size": 16.7}, "PBEsol against r²SCAN+rVV10": {"on_each_member's_sign": {"agree": 2, "disagree": 0}, "on_each_pair's_order": {"agree": 1, "disagree": 0}, "mean_difference": -0.01, "mean_absolute_difference_as_percent_of_the_mean_size": 7.1, "mean_absolute_difference_in_changes_between_members_as_percent_of_their_mean_size": 0.0}, "LDA against r²SCAN+rVV10": {"on_each_member's_sign": {"agree": 2, "disagree": 0}, "on_each_pair's_order": {"agree": 1, "disagree": 0}, "mean_difference": -0.02, "mean_absolute_difference_as_percent_of_the_mean_size": 14.3, "mean_absolute_difference_in_changes_between_members_as_percent_of_their_mean_size": 0.0}}}]}